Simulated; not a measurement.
{"formula": "Sc12C5S", "space_group": "C2/m", "property": "magnetic ground state among collinear orders", "method": {"name": "r²SCAN", "program": "dft", "known_error": "On metals with no moment on V to Ni or in an f shell in our tests, it told rightly whether a magnet has a net moment or is an antiferromagnet in 4 of 7, gave moments to 7 of 18 that have no magnetic order, and made weak magnets' moments several times too large. Its competing phases and elements may have used any of our builds. Put on one zero, their energies agreed within 0.13 meV per atom in nine of ten, but about one magnetic run in fifty ended in another state."}, "notes": ["The moments are spins alone, and a site's is that within a sphere whose radius is about 0.4 of its atom's shortest bond.", "A label such as Sc1 counts that element's sites, in the structure's order."], "caution": "Some of these results are doubtful; see the notes after them.", "values": {"magnetic_order": "ferrimagnetic", "kind_of_order_is_decided_in_this_method": false, "net_moment_μB_per_formula_unit": 0.62, "magnetisation_T": 0.022, "site_moments_μB": {"Sc1": 0.14, "Sc2": -0.1, "Sc3": 0.14, "Sc4": -0.1, "C1": 0.03, "C2": 0.03, "C3": -0.03}, "spin_polarisation_at_fermi_level_percent": -28, "list_of_orders": [{"order": "weak moments", "energy_meV_per_magnetic_atom": 0}, {"order": "no moments", "energy_meV_per_magnetic_atom": 13.0}]}, "structure": {"cell": {"a": 5.848, "b": 10.13, "c": 11.281, "beta": 99.97}, "sites": [["Sc", "4i", 0.0962, 0, 0.3808], ["Sc", "4i", 0.2957, 0, 0.8909], ["Sc", "8j", 0.1422, 0.318, 0.3808], ["Sc", "8j", 0.2026, 0.1673, 0.1094], ["C", "2a", 0, 0, 0], ["C", "4g", 0, 0.3335, 0], ["C", "4h", 0, 0.1667, 0.5], ["S", "2d", 0, 0.5, 0.5]], "relaxed_in": "r²SCAN", "starting_structure": "a calculated one from the Alexandria database"}, "ground_state": {"method": "r²SCAN", "program": "dft", "energy_above_hull_meV_per_atom": 29}, "notes_on_the_results": {"notes": ["By their coarse meshes of k-points, the list's energies can be several meV off.", "The polarisation is averaged over about 0.1 eV, and is negative since it favours the minority spin.", "The magnetic order is undecided, since a rougher run with opposed spins, which are slight within the atomic spheres, ended near or below parallel spins and wasn't followed up. The values are for the lowest of the other states. Spins are parallel out to 3.40 Å, and opposed in all of the Sc3–Sc4 pairs at 3.49 Å and in all of the Sc1–Sc2 pairs at 3.50 Å. The pairs that S bridges at over 140° are Sc–S–Sc at 5.01 Å (180°), all parallel. DFT often gives a metal weak moments that the real one lacks, so this one's may not be real.", "No state is clearly lower than this one, of those found from seven collinear starts. The list's distances and energies, per Sc, are from rougher runs with fewer k-points, on the structure relaxed from parallel spins. With the two compared states relaxed and with the full k-points, the best other state whose large spins aren't parallel, which has no moments, lies 12.9 meV per Sc higher. One rougher run, whose opposed spins are slight within the atomic spheres, ended 3.7 meV per Sc above parallel spins, and isn't counted among the other states. So parallel spins may lead by less or not at all."]}}